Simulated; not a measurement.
{"formula": "Li3BiBr6", "space_group": "C2", "property": "relaxed structure and formation energy", "method": {"name": "r²SCAN+rVV10", "program": "dft"}, "notes": ["A learned potential took the relaxation's first steps, and DFT finished it. No distortion of lower symmetry was looked for, except any that an order of spins or orbitals brings, so the crystal may be unstable against one.", "The values with spin–orbit coupling rest on a further run, with no atom moved. All the others leave it out. In our tests on four compounds of Pb, formation energies lay 0.12 eV per atom below measured enthalpies on average without the coupling, and 0.03 below with it.", "The hull is built from a list of measured and predicted phases of these elements, in the same method. Most of those were relaxed by a learned potential and then loosely by DFT, which in a few left the potential's cell as it was.", "Without spin–orbit coupling, which lowers free atoms of Tl, Pb, Bi and Po, the cohesive energy is too high.", "A label such as Li1 counts that element's sites, in the structure's order.", "The formation energy is relative to bcc Li, rhombohedral Bi and solid Br₂.", "Our list of phases has no other structure of this formula, so none was compared.", "Without spin–orbit coupling, the gap in r²SCAN+rVV10 of a compound of Pb, Bi or Po can be far wider than the real one, as it is in PbTe and Bi₂Te₃.", "With spin–orbit coupling a gap in r²SCAN+rVV10 is usually too narrow, so it needn't be nearer the real one than the gap without."], "values": {"formation_energy_eV_per_atom": -1.362, "energy_above_hull_meV_per_atom": 5, "cohesive_energy_eV_per_atom": 2.99, "band_gap_eV": 3.63, "gap_is_direct": false, "least_direct_gap_eV": 3.72, "density_g_per_cm3": 4.5, "volume_Å3_per_atom": 26.18, "magnetic_order": "none", "formation_energy_with_spin_orbit_eV_per_atom": -1.322, "band_gap_with_spin_orbit_eV": 2.68, "least_direct_gap_with_spin_orbit_eV": 2.77, "dimensions_of_bonding": 3, "is_polar": true, "nearest_neighbours_Å": {"Li–Br": 2.69, "Bi–Br": 2.83}, "neighbours": {"Li1, Li2 and Li3": "6 Br at 2.69 to 2.86 Å [LiBr₆ octahedron, angles 85 to 94°]", "Bi": "6 Br (2 at 2.83, 2 at 2.86 and 2 at 2.88 Å) [BiBr₆ octahedron, angles 86 to 94°]", "Br1 and Br2": "3 Li at 2.73 to 2.86 Å and 1 Bi at 2.83 to 2.86 Å", "Br3": "3 Li (2 at 2.69 and 1 at 2.76 Å) and 1 Bi at 2.88 Å"}, "shortest_distances_of_other_pairs_Å": {"Li–Bi": 3.9, "Li–Li": 3.92}, "lowest_mixture_of_other_formulas": [{"formula": "LiBr", "space_group": "Fm-3m", "share_of_atoms": 0.6, "formation_energy_eV_per_atom": -1.736, "structure_is_from": "the Materials Project"}, {"formula": "BiBr3", "space_group": "C2/m", "share_of_atoms": 0.4, "formation_energy_eV_per_atom": -0.814, "structure_is_from": "the Materials Project"}], "energy_above_that_mixture_meV_per_atom": 5}, "structure": {"cell": {"a": 6.862, "b": 11.952, "c": 6.796, "beta": 110.05}, "sites": [["Li", "2a", 0, 0, 0], ["Li", "2a", 0, 0.3388, 0], ["Li", "2b", 0, 0.508, 0.5], ["Bi", "2a", 0, 0.6686, 0], ["Br", "4c", 0.246, 0.498, 0.2563], ["Br", "4c", 0.2392, 0.1628, 0.2496], ["Br", "4c", 0.2406, 0.3456, 0.7597]], "relaxed_in": "r²SCAN+rVV10", "before_relaxation": {"source": "a calculated one, made by putting other elements into a structure from the Materials Project or the Crystallography Open Database and relaxing it with the learned potential PET-OMat", "space_group": "C2", "cell": {"a": 7.045, "b": 12.167, "c": 7.025, "beta": 109.68}, "sites": [["Li", "2a", 0, 0, 0], ["Li", "2a", 0, 0.3469, 0], ["Li", "2b", 0, 0.5167, 0.5], ["Bi", "2a", 0, 0.6709, 0], ["Br", "4c", 0.2347, 0.501, 0.2555], ["Br", "4c", 0.2402, 0.1597, 0.2405], ["Br", "4c", 0.2438, 0.3474, 0.7753]]}}, "notes_on_the_results": {"notes": ["Through their 6 Br, Li1 and Li2 each share edges with 5 Li and 3 Bi, and corners with 2 Li (Li–Br–Li 174 to 177°). Through its 6 Br, Li3 shares edges with 4 Li and 2 Bi, and corners with 4 Li (Li–Br–Li 174 to 177°) and 2 Bi. Through its 6 Br, Bi shares edges with 8 Li, and corners with 2 Li.", "No moments survive from a start with parallel spins.", "The band gap is indirect, from a point near k = (0.22, 0.07, 0.19) to the zone-boundary point k = (0, 0, 0.5). The least direct gap lies at a point near k = (0.13, 0, 0.24). Here k is in the reciprocal axes of the conventional cell."], "on_the_method": {"known_error": "On compounds with a large volume per atom in our tests, it missed measured formation enthalpies by 0.06 eV per atom and volumes by 1.7% on average. Its competing phases and elements may have used any of our builds. Put on one zero, their energies agreed within 0.13 meV per atom in nine of ten, but about one magnetic run in fifty ended in another state."}}, "run_times": {"relaxation_and_ground_state": ["The learned potential PET-MAD, first guess at the structure, which DFT may not use (10 atoms): 17 s on 4 vCPUs (AMD EPYC).", "r²SCAN+rVV10 single point, 3 runs (10 atoms): from 12 s (3×3×3 k-mesh) to 33 s (180 k-points) on 4 vCPUs (Intel Xeon), summing to 63 s.", "r²SCAN+rVV10 relaxation (10 atoms, 36 k-points, 7 steps): 26 s on 4 vCPUs (Intel Xeon 6975P-C).", "r²SCAN+rVV10 single point with band energies, 3 runs (10 atoms, 36 k-points): from 9 s (bands at 17 k-points) to 24 s (bands at 70 k-points) on 4 vCPUs (Intel Xeon), summing to 49 s.", "r²SCAN+rVV10+SOC single point with band energies (10 atoms, 3×3×3 k-mesh, bands at 14 k-points): 15 s on 4 vCPUs (AMD EPYC 9R45).", "r²SCAN+rVV10+SOC single point with band energies (10 atoms, 3×3×3 k-mesh, with a search for the band edges over many further k-points): 5 s on 16 vCPUs (AMD EPYC).", "Together these used 13 vCPU-minutes."]}}